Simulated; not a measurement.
{"formula": "Mn3PaSe6", "space_group": "R3", "property": "plasma frequency and Fermi velocity", "method": {"name": "r²SCAN", "program": "The DFT code and BoltzTraP2 26.3.1", "known_error": "In our tests on 28 metals, its plasma frequencies missed the measured ones by 13% in the median and were mostly too high, most of all in the magnets Fe and FeSn, at 1.7 and 2.6 times the measured."}, "notes": ["BoltzTraP2 interpolated the bands from 172 irreducible k-points. The sums over the Fermi surface are at 300 K, without spin–orbit coupling. The plasma frequency is Drude's, unscreened. All electrons are taken to have one mean free path λ, which isn't calculated. Correlations that make electrons heavier are left out.", "In reality an actinide's 5f bands are much changed by spin–orbit coupling and by correlation, which are left out, so these figures are only a rough guide wherever those bands reach the Fermi level.", "These are the figures of the magnetic order that is given, and can change much with that order.", "The remaining notes are on the crystal's structure and ground state.", "Few compounds of Pa have been made, so a missing competing phase is likelier than usual.", "A partly filled 5f shell has several states in r²SCAN, and a calculation can end in one that is up to 0.1 eV per atom above the lowest, with another gap and another ranking of the magnetic orders.", "r²SCAN puts the filled 5f levels of protactinium too high and the empty ones too low, which can close a gap, and then makes its magnetic order unreliable.", "Without a U, r²SCAN can turn an insulating sulfide or selenide with moments into a metal, as r²SCAN did GaV₄S₈ in our tests, though most such metals had no gap in HSE06 either.", "r²SCAN can give a metal moments that are too large, or that the real one lacks, and can choose the wrong order."], "caution": "The crystal's structure or ground state is in some doubt; see the notes after the results.", "structure": {"cell": {"a": 6.693, "c": 18.555}, "sites": [["Mn", "3a", 0, 0, 0], ["Mn", "3a", 0, 0, 0.187], ["Mn", "3a", 0, 0, 0.4984], ["Pa", "3a", 0, 0, 0.6842], ["Se", "9b", 0.0087, 0.6567, 0.2552], ["Se", "9b", 0.0173, 0.3655, 0.7602]], "relaxed_in": "r²SCAN", "starting_structure": "a calculated one from the Alexandria database"}, "values": {"plasma_frequency_eV": 1.37, "rms_fermi_velocity_1e5_m_per_s": 2.1, "resistivity_times_mean_free_path_1e-16_ohm_m2": 59.5, "lowest_plasma_frequency_eV": 1.37, "highest_plasma_frequency_eV": 1.39, "resistivity_times_mean_free_path_along_best_axis_1e-16_ohm_m2": 56.2, "resistivity_times_mean_free_path_along_worst_axis_1e-16_ohm_m2": 61.3, "spin_polarisation_of_current_percent": 100}, "ground_state": {"method": "r²SCAN", "program": "dft", "energy_above_hull_meV_per_atom": 66, "magnetic_order": "ferromagnetic", "kind_of_order_is_decided_in_this_method": false}, "notes_on_the_results": {"notes": ["The plasma frequency is 1.37 eV in the ab plane and 1.39 along c, with a root mean square of 1.37.", "The resistivity times λ is 61.3 × 10⁻¹⁶ Ω m² in the ab plane and 56.2 along c, with a harmonic mean of 59.5.", "The mean plasma frequency is 1.37 eV for the majority spin and 0.00 eV for the minority spin, which add in squares. In these sums the two spins have 0.39 and 0.00 states per eV and atom. With one relaxation time, the current's spin polarisation is 100%, in favour of the majority spin.", "The remaining notes are on the crystal's structure and ground state.", "The ground state's moments on protactinium are the spins alone, without the orbital moments that spin–orbit coupling brings. The real moments on protactinium, and their order, may be quite different, or they may vanish.", "The magnetic order is undecided, since the lowest states are too close to rank with confidence."]}, "run_times": {"this_property": ["r²SCAN single point with band energies, 3 runs (10 atoms, 432 k-points, spin-polarised): from 50 s (bands at 60 k-points) to 2.5 min (bands at 320 k-points) on 16 vCPUs (Intel Xeon), summing to 5.0 min.", "BoltzTraP2, band interpolation and Boltzmann transport, 2 runs (10 atoms): 2 s (3 bands, 60 irreducible k-points) and 3 s (4 bands, 172 irreducible k-points) on 4 vCPUs (AMD EPYC).", "Together these used 80 vCPU-minutes."]}}